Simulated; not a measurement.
{"formula": "Ta4AlC3", "space_group": "P6_3/mmc", "property": "the elastic constants, and the bulk, shear and Young's moduli, in a hybrid", "method": {"name": "small strains in a hybrid, starting from the crystal as relaxed in r²SCANh", "program": "dft", "run_in": "r²SCANh", "as_run": ["The DFT code strained the relaxed crystal in r²SCANh. Its stresses are corrected for a coarse k-mesh by runs of r²SCAN. r²SCAN has next to no gap there, so that correction is rough. With unscreened exchange a metal's shear constants may be further off."], "in_general": "The crystal is strained slightly along each independent direction, in the hybrid that relaxed it and its own magnetic order. Each cell's atoms are relaxed on a coarse k-mesh, and r²SCAN's change of stress on a fine one corrects for that, except in a magnetic or correlated insulator, or where a strain nearly closes r²SCAN's gap. The moduli are Hill's means at 0 K. The DFT code relaxes the crystal and each strained cell's atoms, and gives the stresses. Our own scripts combine them and fit the constants.", "caveats": ["Two forms have this group. This is β, with some Ta in trigonal prisms of C, and α is calculated apart."]}, "caution": "Some of these results are doubtful; see the notes after them.", "values": {"bulk_modulus_in_GPa": 258, "shear_modulus_in_GPa": 161, "Young's_modulus_in_GPa": 401}, "structure": {"cell": {"a": 3.081, "c": 24.592}, "sites": [["Ta", "4f", "1/3", "2/3", 0.0546], ["Ta", "4f", "1/3", "2/3", 0.6595], ["Al", "2c", "1/3", "2/3", 0.25], ["C", "2a", 0, 0, 0], ["C", "4e", 0, 0, 0.1103]], "relaxed_in": "r²SCANh", "starting_structure": "a calculated one from the Materials Project"}, "notes_on_the_results": {"notes": ["The DFT code strained the relaxed crystal in r²SCANh. Its stresses are corrected for a coarse k-mesh by runs of r²SCAN. r²SCAN has next to no gap there, so that correction is rough. With unscreened exchange a metal's shear constants may be further off.", "Elastic constants in GPa (atoms relaxed under strains of about 2%, x along a and y in the plane of a and b): C₁₁ = 501, C₁₂ = 147, C₁₃ = 142, C₃₃ = 462, C₄₄ = 145.", "A polycrystal, by Hill's mean: bulk modulus 258 GPa, shear modulus 161 GPa, Young's modulus 401 GPa, Poisson's ratio 0.24.", "With 162 k-points on the coarse mesh in place of 64, the bulk and shear moduli are 258 and 160 GPa, and single strains' stiffnesses move by up to 2%.", "Held at the hybrid's lattice and not its own, and with its atoms relaxed, r²SCAN gives a bulk modulus of 259 GPa and a shear modulus of 160 GPa."], "on_the_method": {"caveats": ["With 162 k-points on the coarse mesh in place of 64, the bulk and shear moduli are 258 and 160 GPa, and single strains' stiffnesses move by up to 2%."]}}, "run_times": {"this_calculation": ["r²SCAN relaxation in a fixed cell for the elastic constants, 5 runs (16 atoms, 1,083 k-points): from 15 s (4 steps) to 1.9 min (5 steps) on 16 vCPUs, summing to 6.6 min.", "r²SCANh relaxation in a fixed cell for the elastic constants, 4 runs (16 atoms, 64 k-points, 5 steps): 73 s to 4.4 min each on 16 vCPUs (AMD EPYC), summing to 11 min.", "r²SCAN single point for the elastic constants, 8 runs (16 atoms): from 6 s (64 k-points) to 23 s (162 k-points) on 4 vCPUs (Intel Xeon), summing to 1.7 min.", "r²SCAN single point for the elastic constants, 4 runs (16 atoms, 1,083 k-points): 6 to 22 s each on 16 vCPUs, summing to 49 s.", "r²SCANh single point for the elastic constants, 4 runs (16 atoms, 162 k-points): 69 s to 2.6 min each on 16 vCPUs (AMD EPYC), summing to 7.0 min.", "Together these used 6.9 vCPU-hours."]}}